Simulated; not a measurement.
{"formula": "Sr4PdTi3O12", "space_group": "P-1", "property": "Seebeck coefficient against doping and temperature", "of": {"carriers": "electrons"}, "method": {"name": "Boltzmann equation at a constant relaxation time, on HSE06's bands with spin–orbit coupling, as our own script fitted them to its levels and r²SCAN's", "program": "The DFT code and BoltzTraP2 26.3.1", "known_error": "In our only tests with gaps over 1 eV in r²SCAN, on three oxides and TiCoSb, whose gaps reach 2.2 eV, it fell short of all 14 measured coefficients, typically by a third."}, "notes": ["BoltzTraP2 interpolated the bands from 601 k-points that symmetry leaves distinct, and misses further points near the edges by about 2 meV.", "Each mass is that of one parabolic band with as many electrons and the same conductivity or Seebeck coefficient.", "While one sign of carrier conducts, the coefficient depends on how the relaxation time changes with energy, and not on its length. The second set of values has scattering in proportion to the density of states, which in doped crystals missed measurements by more, nearly always falling short, and sometimes had the wrong sign.", "Doping only moves the Fermi level in the static crystal's bands, which is crude at 10²¹ per cm³. Phonon drag and polarons are left out, and whether the crystal can be so doped or so heated isn't calculated.", "The remaining notes are on the crystal's structure and ground state.", "In our tests on compounds of Rh, Ir, Pd, Pt or Au with oxygen or a halogen, the gap in r²SCAN was typically 30 to 50% narrower than HSE06's, which may itself be too wide."], "caution": "Some of these results are doubtful; see the notes after them.", "structure": {"cell": {"a": 5.515, "b": 5.515, "c": 7.85, "alpha": 90, "beta": 90.06, "gamma": 90}, "sites": [["Sr", "2i", 0.0004, 0.4999, 0.7481], ["Sr", "2i", 0.4995, 0.9997, 0.2519], ["Pd", "1a", 0, 0, 0], ["Ti", "1b", 0, 0, 0.5], ["Ti", "1e", 0.5, 0.5, 0], ["Ti", "1h", 0.5, 0.5, 0.5], ["O", "2i", -0.0001, 0.9955, 0.2528], ["O", "2i", 0.2205, 0.2853, 0.002], ["O", "2i", 0.2339, 0.7337, 0.5018], ["O", "2i", 0.2663, 0.2339, 0.4982], ["O", "2i", 0.2853, 0.7795, 0.9979], ["O", "2i", 0.5, 0.4963, 0.7497]], "relaxed_in": "r²SCAN", "starting_structure": "a guess, made by putting other elements into another crystal's structure, and relaxing or resizing it with learned potentials"}, "values": {"net_doping_per_cm3": [1e+18, 1e+19, 1e+20, 1e+21], "seebeck_coefficient_microvolt_per_K": {"300 K": [-475, -277, -88, -38], "600 K": [-540, -342, -151, -65], "900 K": [-593, -395, -206, -88]}, "seebeck_coefficient_with_scattering_by_density_of_states_microvolt_per_K": {"300 K": [-466, -268, -78, -12], "600 K": [-518, -319, -119, -9], "900 K": [-549, -350, -151, -17]}, "seebeck_coefficient_by_axis_microvolt_per_K": {"best conducting": {"300 K": [-475, -277, -88, -26], "600 K": [-537, -339, -146, -46], "900 K": [-582, -384, -192, -66]}, "second": {"300 K": [-475, -277, -88, -26], "600 K": [-537, -339, -146, -46], "900 K": [-582, -384, -192, -66]}, "third": {"300 K": [-965, -805, -628, -76], "600 K": [-950, -747, -498, -123], "900 K": [-873, -672, -448, -153]}}, "conductivity_over_relaxation_time_1e18_per_ohm_m_s": {"300 K": [0.073, 0.72, 6.8, 46], "600 K": [0.067, 0.67, 6.4, 45], "900 K": [0.062, 0.61, 5.9, 43]}, "conductivity_over_relaxation_time_by_axis_1e18_per_ohm_m_s": {"best conducting": {"300 K": [0.11, 1.1, 10, 53], "600 K": [0.1, 1.0, 9.4, 51], "900 K": [0.089, 0.89, 8.3, 48]}, "second": {"300 K": [0.11, 1.1, 10, 53], "600 K": [0.1, 1.0, 9.4, 51], "900 K": [0.089, 0.89, 8.3, 48]}, "third": {"300 K": [2.5e-05, 0.00027, 0.01, 33], "600 K": [0.0014, 0.015, 0.28, 32], "900 K": [0.0066, 0.068, 0.93, 32]}}, "fermi_level_above_the_conduction_band_bottom_eV": {"300 K": [-0.09, -0.03, 0.07, 0.38], "600 K": [-0.22, -0.1, 0.05, 0.37], "900 K": [-0.37, -0.19, 0.01, 0.35]}, "conductivity_mass_in_electron_masses": {"300 K": [0.39, 0.39, 0.41, 0.61], "600 K": [0.42, 0.42, 0.44, 0.63], "900 K": [0.46, 0.46, 0.48, 0.66]}, "seebeck_mass_in_electron_masses": {"300 K": [0.87, 0.85, 0.67, 1.3], "600 K": [0.72, 0.71, 0.67, 1.1], "900 K": [0.72, 0.72, 0.72, 1.0]}, "highest_power_factor_over_relaxation_time_1e10_W_per_m_K2_s": {"300 K": 7.2, "600 K": 19, "900 K": 34}, "doping_at_that_power_factor_per_cm3": {"300 K": 4e+19, "600 K": 9e+20, "900 K": 9e+20}, "seebeck_coefficient_at_that_power_factor_microvolt_per_K": {"300 K": -169, "600 K": -67, "900 K": -94}, "with_a_coefficient_of_at_least_100_microvolt_per_K": {"highest_power_factor_over_relaxation_time_1e10_W_per_m_K2_s": {"600 K": 15, "900 K": 33}, "doping_at_that_power_factor_per_cm3": {"600 K": 9e+19, "900 K": 7e+20}, "seebeck_coefficient_at_that_power_factor_microvolt_per_K": {"600 K": -163, "900 K": -101}}, "gap_of_these_bands_eV": 2.25}, "ground_state": {"method": "r²SCAN", "program": "dft", "energy_above_hull_meV_per_atom": 0, "magnetic_order": "none"}, "notes_on_the_results": {"notes": ["The bands are r²SCAN's, corrected by a fit to HSE06's own levels at 52 k-points. Near the edges the fit misses a point that is left out of it by about 14 meV, on average.", "The bands have a gap of 2.25 eV, against a gap of 1.16 eV in r²SCAN with spin–orbit coupling.", "Within 0.3 eV of their bottom, the conduction bands have minima at Γ (one valley) and at the zone-boundary point k = (0.5, −0.5, 0) (one valley, 0.20 eV higher). Here k is in the reciprocal axes of the conventional cell. Near the valence band's top the fit misses one of HSE06's own levels by 45 meV. Valleys with a barrier of under 15 meV between them count as one.", "The values without an axis are for grains of all orientations side by side. In so low a symmetry the axes are the conductivity's principal ones, which are found anew at each doping and temperature. It can conduct under 5% as well along the third as it does at best, so the coefficient there is of little use.", "The highest power factor is sought among the dopings of 10¹⁷ to 10²¹ per cm³ that give the coefficient the carriers' own sign, and leave the Fermi level within 0.5 eV of the gap. At 600 and 900 K its coefficient is under 100 μV/K in size, so the carriers' own conduction of heat would leave a poor thermoelectric.", "The remaining notes are on the crystal's structure and ground state.", "The crystal's structure is within 0.1 Å of space group P4/m."]}, "run_times": {"this_property": ["r²SCAN+SOC single point with band energies, 11 runs (20 atoms, 36 k-points): from 16 s (bands at 10 k-points) to 60 s (bands at 90 k-points) on 16 vCPUs (AMD EPYC), summing to 7.2 min.", "Gaussian-process model of a hybrid's correction to the bands, 4 runs: 4 to 5 s each on 4 vCPUs (AMD EPYC), summing to 18 s.", "HSE06+SOC single point with band energies, 4 runs (20 atoms, 18 k-points, light settings): from 1.7 min to 2.5 min (both of those: bands at 12 k-points) on 16 vCPUs (AMD EPYC), summing to 7.9 min.", "BoltzTraP2, band interpolation and Boltzmann transport (20 atoms, 14 bands, 601 irreducible k-points): 7 s on 4 vCPUs (Intel Xeon).", "BoltzTraP2, band interpolation and search for valleys (20 atoms, 14 bands, 601 irreducible k-points): 4 s on 4 vCPUs (Intel Xeon).", "Together these used 4.1 vCPU-hours."]}}